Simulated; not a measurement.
{"formula": "Ca2Zn2Bi3", "space_group": "C2/m", "property": "electric field gradients and quadrupole couplings", "method": {"name": "r²SCAN+rVV10", "program": "dft", "known_error": "In our tests on 74 crystals, 83 quadrupole couplings of various elements lay typically 10% from the measured ones, and within 25% four times in five, though small ones can be far off."}, "notes": ["The gradients are for atoms at rest. Vzz is the tensor's principal value of largest size. A coupling is the size of eQVzz/h, for the isotope's tabulated quadrupole moment Q (Stone, IAEA, INDC(NDS)-0833, 2021, and for Bi arXiv:2503.19488). A site's number counts its element's sites in the structure's order. The gradients are calculated with harder PAW data than usual, which can change the gradients at elements other than Bi by about a tenth.", "Spin–orbit coupling is left out, which can move the gradients at and beside Bi. In our tests it moved some heavy elements' by next to nothing, and Bi's in Bi₂Se₃ by over half."], "caution": "Some of these results are doubtful; see the notes after them.", "values": {"sites": {"Ca1": {"Vzz_1e21_V_per_m2": 0.93, "asymmetry": 0.02, "isotope": "43Ca", "quadrupole_coupling_size_MHz": 0.92, "highest_NQR_line_MHz": 0.197}, "Ca2": {"Vzz_1e21_V_per_m2": -0.49, "asymmetry": 0.38, "isotope": "43Ca", "quadrupole_coupling_size_MHz": 0.484, "highest_NQR_line_MHz": 0.102}, "Zn1": {"Vzz_1e21_V_per_m2": 2.98, "asymmetry": 0.19, "isotope": "67Zn", "quadrupole_coupling_size_MHz": 8.79, "highest_NQR_line_MHz": 2.62}, "Zn2": {"Vzz_1e21_V_per_m2": -1.07, "asymmetry": 0.19, "isotope": "67Zn", "quadrupole_coupling_size_MHz": 3.16, "highest_NQR_line_MHz": 0.942}, "Bi1": {"Vzz_1e21_V_per_m2": 14.4, "asymmetry": 0.83, "Vzz_axis": "at 38° to its shortest bond (to Zn)", "isotope": "209Bi", "quadrupole_coupling_size_MHz": 147, "highest_NQR_line_MHz": 23.1}, "Bi2": {"Vzz_1e21_V_per_m2": -30.6, "asymmetry": 0.08, "Vzz_axis": "at 68° to its shortest bond (to Zn)", "isotope": "209Bi", "quadrupole_coupling_size_MHz": 313, "highest_NQR_line_MHz": 52.1}, "Bi3": {"Vzz_1e21_V_per_m2": 82.6, "asymmetry": 0.68, "Vzz_axis": "towards a neighbouring Bi", "isotope": "209Bi", "quadrupole_coupling_size_MHz": 843, "highest_NQR_line_MHz": 135}}}, "structure": {"cell": {"a": 16.799, "b": 4.592, "c": 12.425, "beta": 126.14}, "sites": [["Ca", "4i", 0.0863, 0, 0.4316], ["Ca", "4i", 0.2419, 0, 0.8405], ["Zn", "4i", 0.0949, 0, 0.1662], ["Zn", "4i", 0.4604, 0, 0.1919], ["Bi", "4i", 0.1166, 0, 0.9627], ["Bi", "4i", 0.3335, 0, 0.6743], ["Bi", "4i", 0.4034, 0, 0.3637]], "relaxed_in": "r²SCAN+rVV10", "starting_structure": "a calculated one from the Alexandria database"}, "ground_state": {"method": "r²SCAN+rVV10", "program": "dft", "energy_above_hull_meV_per_atom": 40, "magnetic_order": "none"}, "notes_on_the_results": {"notes": ["By Löwdin's projections, Bi1's p orbital along the axis of Vzz holds 1.42 electrons, and the two across it 1.49 each on average; Bi2's p orbital along the axis of Vzz holds 1.47 electrons, and the two across it 1.38 each on average; Bi3's p orbital along the axis of Vzz holds 1.00 electrons, and the two across it 1.45 each on average. These counts move charge from anions to cations, so they compare only between sites with like neighbours, and to about 0.03 electron. In our tests such counts followed large changes of a gradient, but not always those of about 10%.", "At Ca1, Ca2, Zn1 and Zn2, a coarser mesh of k-points may change the gradient by up to a quarter, or by 0.04 × 10²¹ V/m² where it is small.", "Where the asymmetry is near 1, Vzz's sign and axis say little.", "The remaining notes are on the crystal's structure and ground state.", "The ground state's bands, in r²SCAN+rVV10, touch or overlap only slightly, and that functional can close a real gap.", "Spin–orbit coupling takes the ground state's density of states at the Fermi level from 0.02 to 0.06 per eV per atom."]}, "run_times": {"this_property": ["r²SCAN+rVV10 single point with electric field gradients, 2 runs (14 atoms, 800 eV cutoff): 52 s (240 k-points) and 89 s (540 k-points) on 16 vCPUs (AMD EPYC).", "r²SCAN+rVV10 single point (14 atoms, 240 k-points): 40 s on 16 vCPUs (Intel Xeon).", "Together these used 48 vCPU-minutes."]}}